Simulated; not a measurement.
{"formula": "Pt4SnSi", "space_group": "R-3m", "property": "orbital make-up of the electronic states", "method": {"name": "r²SCAN, with Löwdin's projections of the states", "program": "our DFT code", "known_error": "In our tests on 61 crystals, our DFT code and VASP agreed within 0.05 eV on a centre and 1 point on a share nine times in ten, but another choice of orbitals often changes a share by 10 to 60% of itself, and typically moves a centre by 0.1 eV, or by 0.3 for an early metal's d and 0.7 for a metal's p."}, "notes": ["Our DFT code projects the states on free atoms' orbitals, made orthogonal by Löwdin's method, and our own script averages over energy, so counts and shares are approximate.", "A shell's centre is the mean energy of the middle 80% of its filled states, over all its element's atoms, and its marks are the means around their 10% and 90% points. Its count includes its share of the bonds, so a formally empty shell has one too.", "Energies are from the Fermi level, and states are counted down to −12 eV, or −17 for Sn 5s, Sn 5p and Si 3p. A shell may have gaps between its marks, so its centre is a mean and needn't be a level. Weight in a distant band can pull a mark far out, and the centre too.", "Densities of states are of both spins, and are converged to about 5%, except beside narrow peaks and in dips. Those at the Fermi level are averaged over about 0.1 eV, so beside a steep edge they take in its tail.", "The rest of the states lies in shells that aren't named, such as most elements' outer s, or in no orbital, as between the atoms. Most metals' empty p shells aren't projected on, so their neighbours' counts and shares take in part of that weight.", "These states are calculated without spin–orbit coupling, which would split Pt 5d and Sn 5p."], "values": {"filled_shells": {"Pt 5d": {"electrons_per_atom": 9.0, "centre_eV": -3.68, "lower_mark_eV": -6.1, "upper_mark_eV": -1.7}, "Sn 5s": {"electrons_per_atom": 1.5, "centre_eV": -8.16, "lower_mark_eV": -9.9, "upper_mark_eV": -2.4}, "Sn 5p": {"electrons_per_atom": 2.7, "centre_eV": -4.04, "lower_mark_eV": -6.8, "upper_mark_eV": -0.9}, "Si 3p": {"electrons_per_atom": 2.7, "centre_eV": -5.61, "lower_mark_eV": -7.4, "upper_mark_eV": -1.5}}, "states_at_the_fermi_level_per_eV_per_atom": 0.18, "mean_states_per_eV_per_atom_in_ranges_from_the_fermi_level": {"−1.5 to 0 eV": 0.37, "−0.3 to 0 eV": 0.2, "0 to 0.3 eV": 0.18, "0 to 1.5 eV": 0.34}, "shares_at_the_fermi_level_percent": {"Pt 5d": 41, "Sn 5p": 19, "Si 3p": 14, "Sn 5s": 4, "the rest": 22}, "states_at_the_fermi_level_per_eV_per_atom_of_its_element": {"Pt 5d": 0.11, "Sn 5s": 0.039, "Sn 5p": 0.21, "Si 3p": 0.16}}, "structure": {"cell": {"a": 4.062, "c": 21.55}, "sites": [["Pt", "6c", 0, 0, 0.2035], ["Pt", "6c", 0, 0, 0.39], ["Sn", "3a", 0, 0, 0], ["Si", "3b", 0, 0, 0.5]], "relaxed_in": "r²SCAN", "starting_structure": "a calculated one from the Alexandria database"}, "ground_state": {"method": "r²SCAN", "program": "our DFT code", "energy_above_hull_meV_per_atom": 68, "magnetic_order": "none"}, "notes_on_the_results": {"notes": ["Within 1.5 eV of the Fermi level the density of states, per eV and atom and averaged over about 0.1 eV, is highest (0.60) at −1.15 eV. Within 1.5 eV of the Fermi level it is lowest (0.18) at +0.30 eV.", "The remaining notes are on the crystal's structure and ground state.", "The crystal's relaxation began in space group C2/c with 12 atoms in the primitive cell, and ended within 0.03 Å of the higher symmetry of space group R-3m."]}, "run_times": {"this_property": ["Our DFT code, r²SCAN single point with density of states (6 atoms, 11×11×11 k-mesh, 20×20×20 k-mesh for the density of states): 33 s on 16 vCPUs (Intel Xeon)."]}}